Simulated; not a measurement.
{"defect": "interstitial H", "place": "1.9 Å into the amorphous Al₂O₃ from interface 1, amorphous HfO₂ under amorphous Al₂O₃", "stack": "amorphous HfO₂ on amorphous Al₂O₃", "series": ["interstitial H in a stack of amorphous HfO₂ on amorphous Al₂O₃, by its depth at interface 1, amorphous HfO₂ under amorphous Al₂O₃"], "model": "The clean cell has 250 atoms and is 11.0 × 11.0 Å in the plane. It repeats 12 Å of amorphous HfO₂ and 11 Å of amorphous Al₂O₃, with no vacuum. The periodic stack has 12 Å of amorphous HfO₂ and 11 Å of amorphous Al₂O₃, with two abrupt interfaces and no hydrogen. Both glasses were melted and quenched together, with walls to keep their cations from mixing, on the learned potential NEP89, and then annealed on the learned potential PET-MAD, while a restraint kept the layers from polarising along the normal. This one was chosen from 8 that r²SCAN relaxed, by their energies, gaps, built-in fields and odd coordinations. r²SCAN aged it by keeping whichever of 210 local disturbances lowered it, and relaxed its atoms and its period at a fixed area. It is one model of many possible local structures.", "method": "Plane-wave PAW DFT in our DFT code, with waves that fade out about a cutoff of 510 eV and end at 561, the one k-point (¼, ¼, ¼) and 0.01 eV of Gaussian smearing. The meta-GGA r²SCAN and the screened hybrid HSE06 each relaxed all the atoms, at a fixed lattice. The learned potential PET-MAD, which knows no charge, relaxed 70 starts near this site and proposed 24 forms. Rough neutral single points, and then the relaxed states' orbitals, suggested which charges could be stable with the Fermi level between about -0.2 and 5.6 eV on HSE06's scale below. No charge past ±4 was tried, nor past ±2 in a cell that differs from the clean one only by an O atom or an added H. r²SCAN relaxed the likeliest forms, and some that were built by rule, with the charge +1, 0 or −1. In each charge that it held, it also relaxed any new form among the lowest two that another learned potential found from those forms and 32 or more distortions. That search had two rounds, whose starts and forms are counted together, repeats included. The second had more and other distortions, and handed up to twice as many forms to r²SCAN. HSE06 relaxed the lowest of them and further starts, with the charge +1, 0 or −1. Each charge's lowest state was then solved again, in every functional, with a free spin and a search for lower electronic states. A charge counts only if it stays at the defect. Its periodic images are removed by this study's own solution of Komsa and Pasquarello's model, with a Gaussian charge and a fitted dipole between layers of calculated permittivity, lined up at the far atoms. As a check, HSE06 relaxed each state again in a cell of twice the area, without that search. A layer's band edges are calculated apart, in the same functional on a k-mesh, and lined up by the potential at its inner atoms. They are the bulk material's, and lack a thin layer's confinement, though a monolayer's are those of the lone sheet. A crystal's have r²SCAN's shift from spin–orbit coupling, which nothing else has, and a glass's lie in the tails of its bands. No energy has vibrations or temperature.", "known_errors": "Against 10 measured levels of dangling bonds at Si and SiC under SiO₂, HSE06 was 0.58 eV off on average (28% of the gap). That failed our check, as it did no better between like cases than predicting no change. On Si its +1/0 levels were on average 0.31 eV too low (28%), and its 0/−1 levels 0.13 eV too high (12%). On SiC those of a C adatom over a second-layer C, which may not be the measured centre, were 2.01 eV too high (62%). Against 46 measured levels of main-group defects in bulk crystals, placed in the middle of such stacks' channels, HSE06 gave a value for 43, and was 0.13 eV off on average (7% of the gap). That missed our marks, but beat predicting no change between like cases. Against 24 measured levels of transition metals placed likewise, HSE06 was 0.18 eV off on average (13% of the gap). That passed our check. Against 9 measured levels in insulators, which are less surely assigned, HSE06 gave a value for 7, and was 0.54 eV off on average (8% of the insulator's calculated gap), mostly too low. That missed our marks, but beat predicting no change between like cases. Against 36 measured valence offsets at insulators, HSE06 was 0.73 eV off on average (36% of their size), mostly too low. That missed our marks, but beat predicting no change between like cases. HSE06's isotropic hyperfine couplings were a median of 22% from 9 measured ones. That missed our marks, but beat predicting no change between like cases. This stack's HSE06 barrier for electrons from amorphous HfO₂ into amorphous Al₂O₃, as a mean over its interfaces, is 0.35 eV (126%) under the difference of their measured barriers on Si, and has the opposite sign, so which side's band edge is the higher is probably wrong here. A 4×4 k-mesh moved r²SCAN's formation energies of seven defects by up to 0.03 eV (about 1%) in a stack on Si that is 12 Å wide, and a Si vacancy's by 0.18 eV (about 5%) in one of 11 Å. The search for forms had one round unless the method says two, and it can miss a lower one, above all in a glass. After one round, a harder search put some charge over 0.1 eV lower in r²SCAN in 18 of 70 random defects, by 0.55 eV on average (19% of those formation energies) and up to 1.3. After two, a third round did so in 8 of 50 others, by 0.47 eV on average (23% of those formation energies) and up to 1.0. A state with fewer than two unpaired electrons had our DFT code's light search for lower electronic states, and its standard one lowered none of 180 such states. In 139 defects, VASP's r²SCAN levels on the same structures differed by 0.02 eV on average (0.8% of the first layer's HSE06 gap).", "notes": ["In charge −1 the atoms ended in different forms in HSE06 and r²SCAN, so part of their difference is one of structure.", "In HSE06's charge 0 the H is no atom or hydride, but still a proton on an anion, and each electron beyond charge +1 lies on the stack's own atoms beside it.", "In a cell of twice the area, charge −1 relaxed to other bonds, which is part of its change there.", "In HSE06 the conduction band of amorphous Al₂O₃ reaches into the gap of amorphous HfO₂, to 5.36 eV, so a level or a Fermi level over that lies in that band."], "conventions": "Edges, levels and orbitals count from each functional's own valence edge of amorphous HfO₂, where that layer comes nearest to the defect. A formation energy has the Fermi level there, and exchanges atoms with H₂ molecules. Atoms keep their numbers in the clean stack. The near atoms' places count from the defect's centre, with z across the layers. Each is at its periodic image nearest that, so a bond may cross the cell's edge. An IAO charge is an atom's charge in our DFT code's intrinsic atomic orbitals. A distortion includes any shift of whole layers against each other, which so small a cell can exaggerate.", "band_edges_eV": {"HSE06": {"amorphous HfO₂": {"valence": 0.0, "conduction": 5.55}, "amorphous Al₂O₃": {"valence": -0.08, "conduction": 5.36}}, "HISS": {"amorphous HfO₂": {"valence": 0.0, "conduction": 6.36}, "amorphous Al₂O₃": {"valence": -0.16, "conduction": 6.35}}, "TASK": {"amorphous HfO₂": {"valence": 0.0, "conduction": 5.32}, "amorphous Al₂O₃": {"valence": -0.02, "conduction": 6.1}}, "r²SCAN": {"amorphous HfO₂": {"valence": 0.0, "conduction": 4.44}, "amorphous Al₂O₃": {"valence": -0.02, "conduction": 4.35}}}, "lowest held charges as the Fermi level rises through the gap of amorphous HfO₂": {"HSE06": ["+1", "−1"], "HISS": ["+1", "−1"], "TASK": ["+1", "−1"], "r²SCAN": ["+1", "−1"]}, "charge_transition_levels": [{"charges": "+1/0", "eV": {"HSE06": 5.46, "HISS": 6.06, "TASK": 5.78, "r²SCAN": 4.69}, "against amorphous HfO₂": {"in the gap": ["HSE06", "HISS"], "over the conduction edge": ["TASK", "r²SCAN"]}, "in_HSE06": {"both_charges_can_be_the_lowest": false, "mass_weighted_distortion_angstrom_root_u": 12.8, "note": "The two charges differ in their bonds, so the distortion and any relaxation energy include that rebonding, which may have a barrier.", "from the edges of amorphous HfO₂, eV": {"over_valence": 5.46, "under_conduction": 0.1}, "from the edges of amorphous Al₂O₃, eV": {"over_valence": 5.54, "under_conduction": -0.1}, "at the fixed atoms of charge 0": {"vertical_level_eV": 2.21, "relaxation_energy_eV": 3.25}, "eV in a cell of twice the area": 5.47}}, {"charges": "+1/−1", "eV": {"HSE06": 3.93, "HISS": 4.48, "TASK": 3.81, "r²SCAN": 3.2}, "against amorphous HfO₂": {"in the gap": ["HSE06", "HISS", "TASK", "r²SCAN"]}, "in_HSE06": {"both_charges_can_be_the_lowest": true, "mass_weighted_distortion_angstrom_root_u": 18.2, "note": "The two charges differ in their bonds, so the distortion and any relaxation energy include that rebonding, which may have a barrier.", "from the edges of amorphous HfO₂, eV": {"over_valence": 3.93, "under_conduction": 1.62}, "from the edges of amorphous Al₂O₃, eV": {"over_valence": 4.01, "under_conduction": 1.42}, "eV in a cell of twice the area": 3.98}}, {"charges": "0/−1", "eV": {"HSE06": 2.41, "HISS": 2.9, "TASK": 1.84, "r²SCAN": 1.7}, "against amorphous HfO₂": {"in the gap": ["HSE06", "HISS", "TASK", "r²SCAN"]}, "in_HSE06": {"both_charges_can_be_the_lowest": false, "mass_weighted_distortion_angstrom_root_u": 11.0, "note": "The two charges differ in their bonds, so the distortion and any relaxation energy include that rebonding, which may have a barrier.", "from the edges of amorphous HfO₂, eV": {"over_valence": 2.41, "under_conduction": 3.14}, "from the edges of amorphous Al₂O₃, eV": {"over_valence": 2.49, "under_conduction": 2.94}, "at the fixed atoms of charge 0": {"vertical_level_eV": 5.56, "relaxation_energy_eV": 3.15}, "at the fixed atoms of charge −1": {"vertical_level_eV": 0.07, "relaxation_energy_eV": 2.34}, "eV in a cell of twice the area": 2.49}}], "U = E(q+1) + E(q−1) − 2E(q), in eV, by q": {"0": {"HSE06": -3.04, "HISS": -3.16, "TASK": -3.93, "r²SCAN": -2.99}}, "charge_states": [{"charge": "+1", "formation_energy_eV": {"HSE06": -3.53, "HISS": -4.07, "r²SCAN": -2.72}, "in_HSE06": {"net_spin_moment_mu_B": 0, "atoms": [{"atom": "H251", "bonds_angstrom": {"O243": 0.997}, "iao_charge": 0.39}, {"atom": "Hf13", "bonds_angstrom": {"O118": 2.02, "O88": 2.038, "O83": 2.06, "O44": 2.105, "O216": 2.132, "O66": 2.231}, "iao_charge": 1.58, "iao_charge_in_the_clean_stack": 1.6}, {"atom": "O74", "bonds_angstrom": {"Al156": 1.783, "Hf39": 2.016, "Al155": 2.244}, "bond_angles_degrees": [101.5, 107.4, 135.8], "iao_charge": -0.81, "iao_charge_in_the_clean_stack": -0.79}, {"atom": "Hf39", "bonds_angstrom": {"O197": 2.015, "O74": 2.016, "O192": 2.061, "O94": 2.1, "O110": 2.193, "O83": 2.198}, "iao_charge": 1.57, "iao_charge_in_the_clean_stack": 1.58}, {"atom": "O178", "bonds_angstrom": {"Al130": 1.929, "Al127": 1.938, "Al132": 1.94, "Al155": 2.045}, "bond_angles_degrees": [85.1, 93.4, 93.8, 111.8, 114.6, 133.6], "iao_charge": -0.87, "iao_charge_in_the_clean_stack": -0.89}, {"atom": "Al130", "bonds_angstrom": {"O69": 1.842, "O231": 1.845, "O206": 1.848, "O181": 1.89, "O178": 1.929}, "iao_charge": 1.33, "iao_charge_in_the_clean_stack": 1.35}, {"atom": "O243", "bonds_angstrom": {"H251": 0.997, "Al157": 1.807, "Al127": 1.824}, "bond_angles_degrees": [104.0, 114.5, 141.3], "iao_charge": -0.8, "iao_charge_in_the_clean_stack": -0.9}], "new_bonds_angstrom": {"O74–Al155": 2.24, "O115–Al126": 2.2, "Al130–O178": 1.93, "O243–H251": 1.0}, "broken_bonds_angstrom": {"Hf13–O74": 3.13, "Hf39–O178": 3.31, "Al130–O243": 3.09}, "largest_move_of_a_host_atom_angstrom": {"within 5 Å": 0.92, "beyond": 0.86}, "included_correction_for_periodic_images_eV": 0.07, "near_atoms_angstrom": {"O232": [-0.06, -0.38, -0.23], "Al134": [-1.6, 0.65, -0.79], "Al158": [1.59, -0.42, -1.03], "Al124": [-0.74, -2.2, 0.27], "Al133": [-0.96, 0.72, 2.15], "O73": [0.79, 0.44, 2.44], "O176": [-0.74, -1.48, 2.03], "O191": [-2.37, 0.69, 0.97], "O238": [-0.71, 1.23, -2.27], "O88": [-0.8, -2.35, -1.69], "H251": [2.51, 1.76, 0.38], "O201": [2.92, 0.82, -0.91], "O66": [1.41, -0.57, -2.8], "Al163": [1.06, -1.46, 2.66], "O206": [-0.9, 2.56, 1.86], "O228": [-2.53, -2.11, 0.1], "O247": [-2.9, -0.22, -1.74], "O243": [2.26, 2.45, 1.06], "Al157": [1.9, 1.79, 2.7], "Hf13": [0.39, -2.48, -3.33], "O197": [1.85, 3.53, -1.61], "O118": [-0.78, -1.11, -4.24], "Al127": [2.23, 4.01, 0.11], "O178": [0.45, 4.59, 0.61], "Al156": [2.71, -3.58, -1.5], "Al130": [0.01, 4.07, 2.41], "O74": [1.23, -4.48, -1.08], "Al155": [1.09, -4.55, 1.15], "O44": [2.45, -2.88, -3.12], "O69": [1.27, 3.27, 3.49], "O94": [-0.74, 4.57, -1.9], "Al132": [-0.96, -5.47, -0.33], "O83": [-0.13, -4.44, -3.68], "Hf39": [1.16, 5.16, -2.58], "O181": [0.63, -5.17, 2.74], "O231": [-1.14, 4.5, 3.79], "O216": [0.88, -2.81, -5.38], "O110": [3.24, -5.19, -2.34], "O192": [1.9, 5.18, -4.5]}}, "change of HSE06's formation energy in a cell of twice the area, eV": -0.06, "higher_forms_without_the_electronic_search": {"r²SCAN": [{"eV_higher": 0.32, "net_spin_moment_mu_B": 0, "new_bonds_angstrom": {"O243–H251": 1.01}, "broken_bonds_angstrom": {"Al130–O243": 3.14}}, {"eV_higher": 0.46, "net_spin_moment_mu_B": 0, "new_bonds_angstrom": {"O201–H251": 1.05}, "broken_bonds_angstrom": {"Al123–O201": 2.32, "Al130–O243": 3.07}}, {"eV_higher": 0.75, "net_spin_moment_mu_B": 0, "new_bonds_angstrom": {"O243–H251": 1.0}, "broken_bonds_angstrom": {"Al130–O243": 3.05}}, {"eV_higher": 0.85, "net_spin_moment_mu_B": 0, "new_bonds_angstrom": {"O232–H251": 1.0}, "broken_bonds_angstrom": {"Al134–O232": 2.88}}]}}, {"charge": "0", "formation_energy_eV": {"HSE06": 1.92, "HISS": 1.99, "r²SCAN": 1.97}, "in_HSE06": {"net_spin_moment_mu_B": 1, "atoms": [{"atom": "H251", "bonds_angstrom": {"O232": 1.016}, "iao_charge": 0.28}, {"atom": "Al134", "bonds_angstrom": {"O247": 1.8, "O242": 1.811, "O238": 1.858, "O191": 1.922}, "bond_angles_degrees": [85.7, 88.7, 93.7, 106.4, 107.3, 159.0], "iao_charge": 1.0, "iao_charge_in_the_clean_stack": 1.28}, {"atom": "O232", "bonds_angstrom": {"H251": 1.016, "Al158": 1.754, "Al124": 1.953}, "bond_angles_degrees": [96.6, 110.5, 136.3], "iao_charge": -0.77, "iao_charge_in_the_clean_stack": -0.86}], "new_bonds_angstrom": {"O232–H251": 1.02}, "broken_bonds_angstrom": {"Al134–O232": 3.13}, "largest_move_of_a_host_atom_angstrom": {"within 5 Å": 0.91, "beyond": 0.21}, "hirshfeld_spins": {"Al134": 0.3, "H251": 0.13, "O232": 0.12, "Al133": 0.09}, "hyperfine_couplings_MHz": [{"atom": "Al134", "isotope": "Al-27", "isotropic": 568.8, "principal_values": [539.9, 541.5, 625.0]}, {"atom": "O232", "isotope": "O-17", "isotropic": -127.4, "principal_values": [-167.4, -107.7, -107.0]}, {"atom": "O191", "isotope": "O-17", "isotropic": -114.1, "principal_values": [-136.0, -103.4, -102.8]}, {"atom": "O238", "isotope": "O-17", "isotropic": -60.7, "principal_values": [-72.8, -55.0, -54.4]}], "localised_orbitals": [{"eV": 2.9, "spin": "up", "filling": 1.0, "share_on_the_near_atoms": 0.91, "largest_shares": {"H251": 0.29, "Al134": 0.22, "O232": 0.1, "O191": 0.09}}, {"eV": 5.29, "spin": "down", "filling": 0.0, "share_on_the_near_atoms": 0.73, "largest_shares": {"H251": 0.22, "Al134": 0.17, "O232": 0.07, "O191": 0.06}}], "included_correction_for_periodic_images_eV": 0.0, "near_atoms_angstrom": {"H251": [0.0, 0.0, 0.0], "O232": [0.63, -0.8, -0.03], "Al134": [-1.93, 0.85, -0.78], "Al124": [-0.75, -2.17, 0.16], "Al158": [1.97, -0.49, -1.11], "Al133": [-1.05, 0.77, 2.12], "O176": [-0.78, -1.44, 1.96], "O73": [0.72, 0.49, 2.45], "O238": [-0.83, 1.23, -2.22], "O88": [-0.88, -2.12, -1.73], "O191": [-2.57, 0.81, 1.04], "Al163": [1.05, -1.43, 2.54], "O66": [1.5, -0.63, -2.81], "O228": [-2.56, -2.01, 0.04], "O206": [-1.0, 2.6, 1.86], "O201": [3.11, 0.82, -1.01], "O247": [-3.11, -0.08, -1.78], "O242": [-2.5, 2.57, -0.8]}}, "change of HSE06's formation energy in a cell of twice the area, eV": -0.04, "higher_forms_without_the_electronic_search": {"r²SCAN": [{"eV_higher": 0.44, "net_spin_moment_mu_B": 1}]}}, {"charge": "−1", "formation_energy_eV": {"HSE06": 4.34, "HISS": 4.89, "r²SCAN": 3.67}, "in_HSE06": {"net_spin_moment_mu_B": 0, "atoms": [{"atom": "H251", "bonds_angstrom": {"Al134": 1.621, "Al133": 1.902}, "bond_angles_degrees": [109.0], "iao_charge": -0.23}, {"atom": "Hf38", "bonds_angstrom": {"O202": 1.889, "O219": 2.011, "O214": 2.019, "O86": 2.1, "O189": 2.244, "O87": 2.614}, "iao_charge": 1.53, "iao_charge_in_the_clean_stack": 1.6}, {"atom": "O46", "bonds_angstrom": {"Hf18": 2.064, "Hf3": 2.101, "Hf25": 2.11}, "bond_angles_degrees": [107.2, 113.3, 133.5], "iao_charge": -0.77, "iao_charge_in_the_clean_stack": -0.78}, {"atom": "O120", "bonds_angstrom": {"Al136": 1.72, "Hf25": 1.934}, "bond_angles_degrees": [132.2], "iao_charge": -0.8, "iao_charge_in_the_clean_stack": -0.83}, {"atom": "O60", "bonds_angstrom": {"Al171": 1.815, "Al167": 1.837, "Al151": 2.1}, "bond_angles_degrees": [97.1, 114.9, 126.5], "iao_charge": -0.87, "iao_charge_in_the_clean_stack": -0.89}, {"atom": "Al137", "bonds_angstrom": {"O224": 1.783, "O67": 1.82, "O241": 1.87, "O217": 1.884, "O248": 2.166}, "iao_charge": 1.31, "iao_charge_in_the_clean_stack": 1.32}, {"atom": "Al134", "bonds_angstrom": {"H251": 1.621, "O247": 1.806, "O242": 1.812, "O238": 1.874, "O191": 1.932}, "iao_charge": 1.14, "iao_charge_in_the_clean_stack": 1.28}, {"atom": "O232", "bonds_angstrom": {"Al158": 1.718, "Al124": 1.861, "Al163": 1.889}, "bond_angles_degrees": [94.7, 128.7, 134.4], "iao_charge": -0.9, "iao_charge_in_the_clean_stack": -0.86}], "new_bonds_angstrom": {"Hf15–O245": 2.32, "Hf38–O87": 2.61, "O60–Al151": 2.1, "Al133–H251": 1.9, "Al134–H251": 1.62, "Al163–O232": 1.89}, "broken_bonds_angstrom": {"Hf38–O46": 2.93, "Hf38–O120": 3.35, "O60–Al137": 2.38, "Al134–O232": 3.51, "Al144–O202": 3.0, "Al159–O245": 2.39, "Al163–O241": 2.6}, "largest_move_of_a_host_atom_angstrom": {"within 5 Å": 1.29, "beyond": 0.71}, "localised_orbitals": [{"eV": 0.54, "spin": "both", "filling": 1.0, "share_on_the_near_atoms": 0.77, "largest_shares": {"H251": 0.28, "O232": 0.24, "O95": 0.1, "O191": 0.07}}], "included_correction_for_periodic_images_eV": 0.08, "near_atoms_angstrom": {"H251": [-0.58, 0.56, 0.15], "O232": [0.88, -1.08, 0.13], "Al134": [-1.89, 0.89, -0.75], "Al124": [-0.66, -2.13, 0.13], "Al158": [1.96, -0.52, -1.09], "Al133": [-1.03, 0.74, 1.99], "O73": [0.75, 0.56, 2.32], "O176": [-0.72, -1.43, 1.96], "Al163": [1.18, -1.24, 1.98], "O238": [-0.83, 1.28, -2.24], "O88": [-0.83, -2.04, -1.74], "O191": [-2.65, 0.85, 1.03], "O228": [-2.47, -1.92, 0.04], "O66": [1.45, -0.61, -2.8], "O206": [-1.03, 2.61, 1.84], "O201": [3.11, 0.81, -1.01], "O247": [-3.04, -0.03, -1.79], "O242": [-2.48, 2.6, -0.8], "O224": [2.46, -1.12, 3.26], "O241": [0.38, -2.41, 4.16], "Al137": [1.88, -1.56, 4.89], "O248": [0.53, 0.04, 5.44], "Al171": [-0.33, -2.87, 5.8], "O67": [2.93, -3.04, 5.05], "O217": [2.91, -0.43, 5.99], "Al136": [1.71, 0.78, 6.46], "O60": [1.16, -2.73, 6.83], "Al151": [2.65, -4.16, 6.44], "O120": [1.41, 1.04, 8.14], "Al167": [1.22, -2.84, 8.67], "Hf25": [1.79, -0.02, 9.71], "O202": [1.83, 3.84, 8.99], "O189": [5.02, 2.45, 9.03], "O46": [0.79, 1.52, 10.75], "Hf3": [1.48, 1.78, -10.63], "Hf18": [-1.13, 2.27, 10.67], "Hf38": [3.16, 3.1, 10.11], "O86": [3.51, 1.12, 10.7], "O214": [4.27, 4.79, 10.04], "O219": [2.49, 3.44, -11.37], "O87": [5.0, 3.32, -11.39]}}, "change of HSE06's formation energy in a cell of twice the area, eV": 0.04, "higher_forms_without_the_electronic_search": {"r²SCAN": [{"eV_higher": 0.33, "net_spin_moment_mu_B": 0, "new_bonds_angstrom": {"Al158–H251": 1.69, "Al163–H251": 1.81}}, {"eV_higher": 0.65, "net_spin_moment_mu_B": 0, "new_bonds_angstrom": {"Al157–H251": 1.63}}, {"eV_higher": 0.69, "net_spin_moment_mu_B": 0, "new_bonds_angstrom": {"Hf8–O90": 2.24, "Hf12–H251": 1.92, "Hf22–O83": 2.4, "Hf27–H251": 2.27}, "broken_bonds_angstrom": {"Hf2–O50": 3.22, "Hf8–O82": 2.94, "Hf17–O81": 3.14, "Hf27–O44": 3.06, "Hf27–O192": 3.21, "Hf39–O83": 3.29}}, {"eV_higher": 0.83, "net_spin_moment_mu_B": 0, "new_bonds_angstrom": {"Hf8–O90": 2.25, "Hf22–O83": 2.33, "O115–Al126": 2.14, "Al127–H251": 1.68, "Al172–H251": 1.79}, "broken_bonds_angstrom": {"Hf2–O50": 3.17, "Hf8–O82": 2.92, "Hf27–O192": 3.07, "Hf39–O83": 3.26, "O81–Al127": 2.92}}, {"eV_higher": 1.47, "net_spin_moment_mu_B": 0, "new_bonds_angstrom": {"Hf15–O66": 2.16, "Hf29–O201": 2.24, "Al158–H251": 1.67}, "broken_bonds_angstrom": {"O66–Al158": 2.84, "Al123–O201": 3.58}}]}}], "agreement_of_the_functionals": {"formation_energies_of_one_sign": "3 of 3"}, "run_times": ["r²SCAN relaxation in our DFT code, 30 runs (250 to 251 atoms): 68 to 997 s each on 16 vCPUs (AMD EPYC, AMD EPYC 9755, Intel Xeon, Intel Xeon 6975P-C).", "search of the defect's forms with the learned potential PET-MAD, 2 runs (251 atoms): 343 to 357 s each on 16 vCPUs (AMD EPYC, Intel Xeon).", "r²SCAN single point with a search for lower states in our DFT code, 6 runs (250 to 251 atoms): 233 to 556 s each on 16 vCPUs (AMD EPYC, AMD EPYC 9755, Intel Xeon, Intel Xeon 6975P-C).", "r²SCAN rough single points on the proposed forms in our DFT code, 6 runs (251 atoms): 146 to 172 s each on 16 vCPUs (AMD EPYC, Intel Xeon).", "r²SCAN relaxation in our DFT code, 4 runs (251 atoms): 13 to 22 s each on one H100.", "relaxations with a learned potential, and not DFT, 6 runs (251 atoms): 9 to 23 s each on one shared H100.", "HSE06 relaxation in our DFT code, 3 runs (250 to 251 atoms): 497 to 1,336 s each on 16 vCPUs (AMD EPYC, Intel Xeon).", "HSE06 single point with a search for lower states in our DFT code (250 atoms): 50 s on one H200.", "HSE06 relaxation in our DFT code, 2 runs (251 atoms): 708 to 712 s each on 32 vCPUs (AMD EPYC).", "HSE06 single point with a search for lower states in our DFT code, 6 runs (251 atoms): 1,198 to 9,375 s each on 32 vCPUs (AMD EPYC, Intel Xeon).", "HISS single point with a search for lower states in our DFT code, 3 runs (251 atoms): 1,071 to 3,094 s each on 32 vCPUs (AMD EPYC, Intel Xeon).", "HISS single point with a search for lower states in our DFT code (250 atoms): 88 s on one H200.", "TASK single point with a search for lower states in our DFT code, 4 runs (250 to 251 atoms): 205 to 917 s each on 16 vCPUs (AMD EPYC, Intel Xeon).", "HSE06 relaxation in our DFT code (500 atoms): 27 s on one H200.", "HSE06 relaxation in our DFT code, 3 runs (501 atoms): 56 to 111 s each on one H100."]}